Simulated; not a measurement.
{"formula": "CrAu6Zn", "space_group": "P4/mmm", "property": "electric field gradients and quadrupole couplings", "method": {"name": "r²SCAN", "program": "dft", "known_error": "These runs use the DFT code's usual PAW data, as the ground state did."}, "notes": ["The gradients are for atoms at rest. Vzz is the tensor's principal value of largest size. A coupling is the size of eQVzz/h, for the isotope's tabulated quadrupole moment Q (Stone, IAEA, INDC(NDS)-0833, 2021). A site's number counts its element's sites in the structure's order.", "Spin–orbit coupling is left out, which can move the gradients at and beside Au. In our tests it moved some heavy elements' by next to nothing, and Bi's in Bi₂Se₃ by over half.", "The gradients are those of the magnetic state, whose order, uneven filling of the orbitals or slight distortion can give a site a gradient or an asymmetry that the structure's symmetry forbids. Where it makes a site's atoms differ, the largest is given. An NQR line leaves out the hyperfine field of that order, which would split it.", "The remaining notes are on the crystal's structure and ground state.", "r²SCAN puts the magnetic metals Cr, Fe and Co too low in energy beside many of their compounds, so one that has been made can seem unstable, most of all where that element is among its competing phases.", "r²SCAN can give a metal moments that are too large, or that the real one lacks, and can choose the wrong order."], "caution": "Some of these results are doubtful; see the notes after them.", "structure": {"cell": {"a": 4.052, "c": 8.213}, "sites": [["Cr", "1a", 0, 0, 0], ["Au", "1c", 0.5, 0.5, 0], ["Au", "1d", 0.5, 0.5, 0.5], ["Au", "4i", 0, 0.5, 0.2517], ["Zn", "1b", 0, 0, 0.5]], "relaxed_in": "r²SCAN", "starting_structure": "a calculated one from the Alexandria database"}, "values": {"sites": {"Cr": {"Vzz_1e21_V_per_m2": -0.06, "asymmetry": 0.0, "isotope": "53Cr", "quadrupole_coupling_size_MHz": 0.212, "highest_NQR_line_MHz": 0.106}, "Au1": {"Vzz_1e21_V_per_m2": -4.4, "asymmetry": 0.0, "Vzz_axis": "along c", "isotope": "197Au", "quadrupole_coupling_size_MHz": 58.2, "highest_NQR_line_MHz": 29.1}, "Au2": {"Vzz_1e21_V_per_m2": -8.66, "asymmetry": 0.0, "Vzz_axis": "along c", "isotope": "197Au", "quadrupole_coupling_size_MHz": 115, "highest_NQR_line_MHz": 57.3}, "Au3": {"Vzz_1e21_V_per_m2": -5.14, "asymmetry": 0.15, "Vzz_axis": "at right angles to c", "isotope": "197Au", "quadrupole_coupling_size_MHz": 68.0, "highest_NQR_line_MHz": 34.1}, "Zn": {"Vzz_1e21_V_per_m2": -0.24, "asymmetry": 0.0, "isotope": "67Zn", "quadrupole_coupling_size_MHz": 0.698, "highest_NQR_line_MHz": 0.209}}}, "ground_state": {"method": "r²SCAN", "program": "dft", "energy_above_hull_meV_per_atom": 35, "magnetic_order": "antiferromagnetic"}, "notes_on_the_results": {"notes": ["By Löwdin's projections in the DFT code, Au1's d orbitals hold 9.73 electrons, and dxy + dx²−y² − (dxz + dyz)/2 − dz² is 0.00, with z along the axis of Vzz; Au2's d orbitals hold 9.78 electrons, and dxy + dx²−y² − (dxz + dyz)/2 − dz² is 0.00, with z along the axis of Vzz; Au3's d orbitals hold 9.75 electrons, and dxy + dx²−y² − (dxz + dyz)/2 − dz² is +0.01, with z along the axis of Vzz. These counts move charge from anions to cations, so they compare only between sites with like neighbours, and to about 0.03 electron. A positive imbalance makes Vzz more positive, but uneven p orbitals, which aren't counted, often outweigh it.", "The gradient at Au1, Au2 and Au3 is less sure than the known error says. Those of linear gold(I) were 11 to 38% too small, and those of square-planar gold(III) up to 1.9 mm/s off, most of all where the measured one is near zero.", "At Cr and Zn, a coarser mesh of k-points may change the gradient by up to a quarter, or by 0.04 × 10²¹ V/m² where it is small."]}, "run_times": {"this_property": ["r²SCAN single point with electric field gradients (16 atoms, 676 k-points, spin-polarised): 62 s on 16 vCPUs (Intel Xeon).", "r²SCAN single point with electric field gradients on a coarser k-mesh as a check (16 atoms, 324 k-points, spin-polarised): 1.7 min on 4 vCPUs (Intel Xeon).", "r²SCAN single point (16 atoms, 324 k-points, spin-polarised): 42 s on 16 vCPUs (AMD EPYC).", "Together these used 34 vCPU-minutes."]}}